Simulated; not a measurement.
{"formula": "CaNi4Sn2", "space_group": "I4/mcm", "property": "surface energy and work function", "of": {"face": "(1 1 0)", "termination": "half a plane of Ca, with Sn at 0.98 Å beneath it as cut"}, "method": {"name": "r²SCAN on a slab", "program": "dft", "known_error": "In our r²SCAN tests, work functions were 0.2 eV too low on average and up to 0.7 (37 faces of 16 crystals), and five elements' mean surface energies within 21% of measurement; compounds' are untested."}, "notes": ["The slab has no spin, so any moment that Ni would take up at the face is left out.", "The surface stress is rough: in our test on one face of a metal, it went from 0.8 to 1.9 N/m with the mesh and the thickness.", "The cut leaves half of one plane on each side, and a face that ends in a whole plane can have very different values.", "The slab is bare and stoichiometric. A learned potential (PET-OMat) chose its cut and starting positions, from which r²SCAN relaxed it. A reconstruction may have been missed, and no other thickness was tried.", "The values leave out spin–orbit coupling."], "structure": {"cell": {"a": 7.652, "c": 7.774}, "sites": [["Ca", "4a", 0, 0, 0.25], ["Ni", "16l", 0.1388, 0.6388, 0.1645], ["Sn", "8h", 0.341, 0.841, 0]], "relaxed_in": "r²SCAN", "starting_structure": "a calculated one from the Materials Project", "slab": {"atoms": 28, "thickness_A": 10.8, "surface_cell": {"a": 6.66, "b": 6.66, "gamma": 108.6}}}, "values": {"surface_energy_J_per_m2": 1.34, "work_function_eV": 2.85, "tensile_surface_stress_averaged_over_directions_N_per_m": 0.7, "outer_atoms_move_out_from_slab_middle_A": {"Ca": -0.24}}, "ground_state": {"method": "r²SCAN", "program": "dft", "energy_above_hull_meV_per_atom": 0, "magnetic_order": "none"}, "notes_on_the_results": {"notes": ["The cut breaks 19.0 Ca–Ni (3.03 Å), 19.0 Ca–Sn (3.47 Å), 9.5 Ni–Sn (2.53 Å), 4.8 Ca–Ca (3.89 Å) and 4.8 Ni–Ni (2.75 Å) bonds per nm², for the two new faces together.", "Another cut of this face gives 1.39 J/m², as the mean of its two sides."]}, "run_times": {"this_property": ["The learned potential PET-OMat, first guess at the structure, which DFT may not use (14 atoms): 9 s on 4 vCPUs (AMD EPYC).", "The learned potential PET-OMat, screening and relaxations of candidate slabs, 3 runs (at most 112 atoms): from 79 s (1 face) to 4.3 min (12 faces) on 16 vCPUs (AMD EPYC), summing to 7.6 min.", "r²SCAN relaxation in a fixed cell, 4 runs (cell with vacuum): from 47 s (28 atoms, 36 k-points, 4 steps) to 2.1 min (70 atoms, 15 k-points, 4 steps) on 16 vCPUs (Intel Xeon), summing to 4.9 min.", "r²SCAN single point, 7 runs: from 52 s (28 atoms, 81 k-points, cell with vacuum) to 3.2 min (70 atoms, 49 k-points, cell with vacuum) on 16 vCPUs (Intel Xeon), summing to 10 min.", "Together these used 6.1 vCPU-hours.", "These runs were for 4 cuts of its faces together."]}}